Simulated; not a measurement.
{"formula": "PbSe", "space_group": "Fm-3m", "property": "a calculation that gave no result", "of": {"calculation": "a random alloy's supercell", "settings": {"element": "Pb", "by": "Np", "share": 0.25}}, "method": {"name": "a random alloy's supercell, for the crystal as relaxed in r²SCAN+rVV10", "program": "dft"}, "notes": ["The remaining notes are on the crystal's structure and ground state.", "Without spin–orbit coupling, the gap in r²SCAN+rVV10 of a compound of Pb, Bi or Po can be far wider than the real one, as it is in PbTe and Bi₂Te₃.", "With spin–orbit coupling a gap in r²SCAN+rVV10 is usually too narrow, so it needn't be nearer the real one than the gap without."], "structure": {"cell": {"a": 6.14}, "sites": [["Pb", "4a", 0, 0, 0], ["Se", "4b", 0.5, 0.5, 0.5]], "relaxed_in": "r²SCAN+rVV10", "starting_structure": "a measured one from the Crystallography Open Database"}, "ground_state": {"method": "r²SCAN+rVV10", "program": "dft", "energy_above_hull_meV_per_atom": 0, "magnetic_order": "none"}, "notes_on_the_results": {"notes": ["It was stopped before it finished.", "The remaining notes are on the crystal's structure and ground state.", "An estimate puts this formula's other structure higher. It rests on a stored DFT result in the DFT code's r²SCAN+rVV10."]}, "run_times": {"this_calculation": ["The learned potential PET-OMat, first guess at the structure, which DFT may not use (2 atoms): 10 s on 4 vCPUs (AMD EPYC).", "r²SCAN+rVV10 single point, 23 runs (spin-polarised): from 6 s (2 atoms, 6×6×6 k-mesh, light settings) to 5.5 min (4 atoms, 500 k-points, light settings) on 4 vCPUs (Intel Xeon), summing to 17 min.", "r²SCAN+rVV10 single point, 2 runs (8 atoms, 432 k-points, spin-polarised): 37 s (light settings) and 44 s on 16 vCPUs (Intel Xeon).", "r²SCAN+rVV10 relaxation, 3 runs (2 atoms, spin-polarised): from 15 s (9×9×9 k-mesh, 2 steps) to 2.0 min (7×7×7 k-mesh, 8 steps) on 4 vCPUs (Intel Xeon), summing to 3.8 min.", "r²SCAN+rVV10 relaxation, 7 runs (spin-polarised): from 26 s (4 atoms, 392 k-points, 5 steps) to 9.2 min (4 atoms, 2,048 k-points, 5 steps) on 16 vCPUs (Intel Xeon), summing to 16 min.", "r²SCAN+rVV10 single point with band energies (2 atoms, 16×16×16 k-mesh, bands at 417 k-points, spin-polarised): 25 s on 16 vCPUs (AMD EPYC).", "The learned potential PET-OMat, relaxations of the shaken end members, with the choice of their supercell (60 atoms): 33 s on 4 vCPUs (AMD EPYC).", "icet and the learned potential PET-OMat, search for a special quasirandom structure, and its relaxation to start DFT from (60 atoms): 41 s on 4 vCPUs (AMD EPYC).", "r²SCAN+rVV10 relaxation, with its SCF unconverged, 2 runs (60 atoms, 3×3×3 k-mesh, spin-polarised): 87 min to 2.0 h each on 16 vCPUs (AMD EPYC).", "r²SCAN+rVV10 relaxation, out of memory (60 atoms, 3×3×3 k-mesh, spin-polarised): 5 s on 32 vCPUs (Intel Xeon).", "Together these used 62 vCPU-hours."]}}